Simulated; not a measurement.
{"formula": "CdInIO6", "space_group": "P-31c", "property": "band gap", "method": {"name": "HSE06, without phonons or spin–orbit coupling, but for the values that name the coupling", "program": "dft", "known_error": "In our tests on 31 oxides and halides of Zn, Cd, Ga, In, Ge, Sn or Sb, HSE06's gap was nearly always narrower than the measured one, by 0.55 eV on average."}, "notes": ["The change that spin–orbit coupling makes to the gap is from HSE06 made self-consistent with it."], "values": {"band_gap_eV": 2.86, "gap_type": "indirect", "valence_top_at": "M", "conduction_bottom_at": "Γ", "least_direct_gap_eV": 3.01, "least_direct_gap_at": "Γ", "band_gap_with_spin_orbit_eV": 2.86, "least_direct_gap_with_spin_orbit_eV": 3.01}, "structure": {"cell": {"a": 5.37, "c": 9.372}, "sites": [["Cd", "2b", 0, 0, 0], ["In", "2c", "1/3", "2/3", 0.25], ["I", "2d", "2/3", "1/3", 0.25], ["O", "12i", 0.038, 0.3817, 0.6361]], "relaxed_in": "r²SCAN", "starting_structure": "a calculated one from the Alexandria database"}, "ground_state": {"method": "r²SCAN", "program": "dft", "energy_above_hull_meV_per_atom": 0, "band_gap_eV": 1.75, "band_gap_with_spin_orbit_eV": 1.76, "magnetic_order": "none"}, "run_times": {"this_property": ["HSE06 single point with band energies, 2 runs (18 atoms): 19 s (18 k-points, bands at 1 k-point) and 49 s (48 k-points, bands at 2 k-points) on 16 vCPUs (Intel Xeon).", "HSE06+SOC single point with band energies (18 atoms, 18 k-points, bands at 1 k-point): 2.1 min on 16 vCPUs (Intel Xeon).", "Together these used 52 vCPU-minutes."]}}